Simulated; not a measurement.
{"subject": "BP with Si on 3.12% of the B sites (1.3×10²¹ cm⁻³)", "series": ["Dopants on 3.12% of the B sites of BP (1.3×10²¹ cm⁻³)", "Si on B in BP"], "host": {"name": "BP", "space_group": "F-43m", "conventional_vectors_ang": {"a": [4.536, 0.0, 0.0], "b": [0.0, 4.536, 0.0], "c": [0.0, 0.0, 4.536]}, "about": "Its lattice was relaxed beforehand in our DFT code, with r²SCAN.", "conduction_edge_at": "0.82 of the way from Γ to X", "valence_edge_at": "Γ"}, "cell": {"about": "One neutral dopant in a periodic cell with the undoped lattice, so the dopants form an ordered array, all of them substitutional, with no pairs, clusters or compensating defects. It doesn't show whether so much can be dissolved, or how much of it would be active in a real sample. In particular, one neutral dopant can't form a negative DX centre by taking another's electron.", "formula": "B31P32Si", "nearest_dopants_apart_ang": 9.1, "vectors_ang": [[9.072, 0.0, 0.0], [0.0, 9.072, 0.0], [0.0, 0.0, 9.072]]}, "structure": {"method": "r²SCAN in VASP 6.6.1 (our patched build), on a k-mesh of 3×3×3, through Γ, with our own optimiser. PBEsol first relaxed 6 starts with no symmetry in a cell of 64 atoms: the dopant on its site, with its neighbours moved out or in, with a bond broken in either of two ways, and shaken. r²SCAN then relaxed the lowest few there, each with the symmetry that it nearly had, and the best once more with no symmetry and a bond stretched. A form with less symmetry is taken only if it's lower by about 0.03 eV. In r²SCAN, a dopant whose valence differs from the replaced atom's began with a moment, and unless one is given lost it, or was lower without it. A hybrid's own relaxation, which wasn't run, might trap a carrier that this leaves free.", "site": "B site, beside 4 P", "point_group": "-43m", "keeps_the_site's_symmetry": true, "dopant's_move_ang": 0.0, "bonds_ang": ["P 2.162", "P 2.162", "P 2.162", "P 2.162"], "the_replaced_atom's_bonds_ang": ["P 1.964", "P 1.964", "P 1.964", "P 1.964"], "atoms_near_the_dopant_ang": ["Si 0.000 0.000 0.000", "P -1.248 1.248 -1.248", "P -1.248 -1.248 1.248", "P 1.248 1.248 1.248", "P 1.248 -1.248 -1.248", "B -0.006 2.300 2.300", "B 0.006 2.300 -2.300", "B 0.006 -2.300 2.300", "B -0.006 -2.300 -2.300", "B 2.300 -0.006 2.300", "B 2.300 0.006 -2.300", "B 2.300 2.300 -0.006", "B 2.300 -2.300 0.006", "B -2.300 0.006 2.300", "B -2.300 -0.006 -2.300", "B -2.300 2.300 0.006", "B -2.300 -2.300 -0.006", "P -1.134 1.134 3.409", "P -1.134 3.409 1.134", "P -1.134 -3.409 -1.134", "P -1.134 -1.134 -3.409", "P 1.134 1.134 -3.409", "P 1.134 3.409 -1.134", "P 1.134 -3.409 1.134", "P 1.134 -1.134 3.409", "P 3.409 1.134 -1.134", "P 3.409 -1.134 1.134", "P -3.409 1.134 1.134", "P -3.409 -1.134 -1.134"]}, "lattice_strain": {"method": "r²SCAN in VASP 6.6.1 (our patched build): the doped cell's stress, less the undoped cell's and corrected for the plane waves' cutoff and the forces left on its atoms, over the host's stiffness. This is the strain that would free the cell, to first order, averaged over the dopant's orientations. It includes the free carriers' own effect. The bands below are at the undoped lattice, and the gap's further change is the undoped host's under this strain, in r²SCAN.", "known_error": "Against measured lattices, for 17 dopants in Si, Ge, diamond, GaAs, GaSb and two oxides, the median error in the strain over the dopants' density was 0.25 Å³, or 9%, with every sign right, which passed our check. In those oxides, Nb's in SrTiO₃ was 1% too large, and Sn's in In₂O₃ 37% too small. It has no layered host.", "mean_linear_strain_percent": 0.507, "linear_strain_over_the_dopants'_density_ang3": 3.78, "gap's_further_change_eV": 0.021}, "bands": {"method": "Each method is a self-consistent run in VASP 6.6.1 (our patched build) on the structure above, with a Gaussian smearing of 0.08 eV and no spin–orbit coupling. Our own script unfolds its orbitals by projecting them on the host's Bloch states. A doped cell's band edge is where most of the weight of the host's edge state has gone, so the dopant's own states may lie in the gap beyond it. Where the dopant splits degenerate states, an edge or valley is the mean of those that fold onto one k-point of the cell. Changes are from the same cell with no dopant, and an edge's own shift is against the mean potential at the cores of the host's atoms beyond the dopant's neighbours. A share on an atom is that of the weight within all the atoms' spheres. Carriers count as free where over half of their orbital (or 35%, if that gives a whole number of them) lies on the host's few states nearest the edge, or nearly all on its nearest dozen, and the edge itself holds some. Two filled orbitals that share one such state evenly count as one. The plane waves reach 330 eV, with the PAW files B_GW, P_GW and Si_GW. The undoped host's Fermi surface for that many carriers comes from fine k-meshes of its primitive cell, in the same method, at 0 K, and gives the rigid bands' values. The unfolded band's shift and slope at 4 pairs of k-points then give the values with the dopant, and those with the same carriers in a uniform background in its place. Those points lie away from the array's Bragg planes, on HSE06's surface for the nearest of 0.5, 1, 2 or 3 carriers in the cell. An ordered array also slows an orbital just by mixing in the host's states that it folds nearby, as a random alloy wouldn't. So the slope is divided by that which the same mixture of up to 14 of the nearest would have in the rigid bands. The Fermi level and the edges keep the array's repulsion between those states, except among nearly level ones, whose mean is taken. The optical mass is ne²/ε₀ωp², with ωp unscreened, so a measured plasma edge lies lower by about √ε∞. It has no enhancement by phonons. None of these functionals has the carriers' dynamical screening, which narrows a real doped crystal's gap, and only the hybrid has part of their exchange. The array folds host states near the conduction edge onto each other, and the dopant's self-consistent potential mixes them. The scattering potential is the root-mean-square matrix element between those that first become nearly level, about 0.04 eV from the edge and 0.69 Å⁻¹ apart, times the cell's volume. Where a second band is nearly level at the same wavevector, the mean includes the element with it too, which may be zero by symmetry. In the Born approximation the rate of scattering between them goes as its square. It isn't a mobility, and says nothing of scattering between other states. It's left out where the dopant mixes them strongly with further levels.", "known_error": "The masses missed our check against measured plasma energies: for 10 pairs of host and dopant, HSE06's median error was 32%, and the meta-GGAs' 19 to 34%. In HSE06, Mo in In₂O₃ got no mass, and counts as a miss. P in Ge was within 1%, Sn in In₂O₃ about 10% too light, C in GaAs 45% too heavy, and Nb in SrTiO₃ 65% too light. Two labs' masses for Al in ZnO themselves differ by a factor of 1.8. The rise of the absorption edge, or of the Fermi level over the valence edge, missed our check: for 10 donors in oxides and GaN, HSE06's was always above the measured one, by a median of 0.24 eV, or 82%, and the meta-GGAs' by 0.23 to 0.29 eV. It had the right order in 39 of the 41 pairs of one lab's samples that differ by over 0.05 eV. The gap's narrowing by carriers missed our check: for Si in β-Ga₂O₃ and Zn in GaAs, HSE06 gave only about 12% of that inferred from measurements, and the meta-GGAs about 5%. In our tests on F in ZnO and Al in Si, a cutoff of 620 eV with finer grids moved the meta-GGAs' change of gap, Fermi level and mass by at most 1%. For Al in 54 atoms of Si, a finer k-mesh moved HSE06's by 3%, 1% and under 1%. The array's shape matters. For 147 dopants in two shapes of cell, scaled to one concentration, r²SCAN's change of gap differed by a median of 0.012 eV (28% of it), and for one in ten by over 0.04 eV, or more than its own size. Between two shapes of cell, for 120 donors and acceptors in r²SCAN, the dopant's effect on the Fermi level differed by a median of 0.006 eV (2% of its depth), and for one in ten by over 0.04 eV (9%). Its effect on the mass differed by under 4% of the mass for nine in ten.", "HSE06, a screened hybrid": {"k_mesh": "2×2×2, shifted off Γ", "spin": "It was run without spin.", "outcome": "Each dopant gives 1 free electron to the host's conduction band, or 1.3×10²¹ cm⁻³.", "undoped_gap_eV": 1.961, "gap_change_eV": -0.1, "conduction_edge": {"shift_eV": -0.143, "weight_kept_percent": 99, "on_the_dopant_percent": 3.5}, "valence_edge": {"shift_eV": -0.044, "weight_kept_percent": 99, "on_the_dopant_percent": 1.2}, "free_electrons": {"with_the_dopant": {"fermi_level_above_the_conduction_edge_eV": 0.303, "fermi_level_above_the_valence_edge_eV": 2.165, "optical_mass_in_electron_masses": 0.414, "unscreened_plasma_energy_eV": 2.11}, "undoped_in_a_uniform_background": {"gap_change_eV": -0.033, "fermi_level_above_the_conduction_edge_eV": 0.312, "optical_mass_in_electron_masses": 0.406, "unscreened_plasma_energy_eV": 2.13}, "undoped_with_rigid_bands": {"fermi_level_above_the_conduction_edge_eV": 0.31, "optical_mass_in_electron_masses": 0.409, "unscreened_plasma_energy_eV": 2.13, "states_at_the_fermi_level_per_eV_cm3": 6.9e+21}}, "band_at_the_fermi_surface": {"slope_over_the_undoped_band's": 0.99, "at_each_pair_of_k_points": [0.97, 0.98, 0.99, 1.0], "with_only_the_seven_nearest_put_down_to_the_array": 0.99, "with_the_array's_own_slowing": 0.97, "weight_kept_percent": 95, "on_the_dopant_percent": 4.0, "mostly_in_its_shell": "s", "on_the_replaced_atom_when_undoped_percent": 1.2}, "scattering_potential_for_electrons_eV_ang3": 9.0}, "r²SCAN, a meta-GGA": {"k_mesh": "6×6×6, shifted off Γ", "spin": "It was run without spin.", "outcome": "Each dopant gives 1 free electron to the host's conduction band, or 1.3×10²¹ cm⁻³.", "undoped_gap_eV": 1.411, "gap_change_eV": -0.071, "conduction_edge": {"shift_eV": -0.119, "weight_kept_percent": 99, "on_the_dopant_percent": 3.3}, "valence_edge": {"shift_eV": -0.048, "weight_kept_percent": 99, "on_the_dopant_percent": 1.2}, "free_electrons": {"with_the_dopant": {"fermi_level_above_the_conduction_edge_eV": 0.299, "fermi_level_above_the_valence_edge_eV": 1.639, "optical_mass_in_electron_masses": 0.42, "unscreened_plasma_energy_eV": 2.1}, "undoped_in_a_uniform_background": {"gap_change_eV": -0.01, "fermi_level_above_the_conduction_edge_eV": 0.305, "optical_mass_in_electron_masses": 0.412, "unscreened_plasma_energy_eV": 2.12}, "undoped_with_rigid_bands": {"fermi_level_above_the_conduction_edge_eV": 0.304, "optical_mass_in_electron_masses": 0.412, "unscreened_plasma_energy_eV": 2.12, "states_at_the_fermi_level_per_eV_cm3": 6.9e+21}, "rigid_bands'_change_with_spin_orbit_coupling": {"fermi_level's_depth_eV": 0.0, "optical_mass_percent": 0}}, "band_at_the_fermi_surface": {"slope_over_the_undoped_band's": 0.98, "at_each_pair_of_k_points": [0.96, 0.97, 0.98, 0.99], "with_only_the_seven_nearest_put_down_to_the_array": 0.98, "with_the_array's_own_slowing": 0.97, "weight_kept_percent": 96, "on_the_dopant_percent": 3.7, "mostly_in_its_shell": "s", "on_the_replaced_atom_when_undoped_percent": 1.2}, "scattering_potential_for_electrons_eV_ang3": 8.0}, "TASK, a meta-GGA made for band gaps": {"k_mesh": "6×6×6, shifted off Γ", "spin": "It was run without spin.", "outcome": "Each dopant gives 1 free electron to the host's conduction band, or 1.3×10²¹ cm⁻³.", "undoped_gap_eV": 1.479, "gap_change_eV": -0.076, "conduction_edge": {"shift_eV": -0.123, "weight_kept_percent": 99, "on_the_dopant_percent": 3.1}, "valence_edge": {"shift_eV": -0.047, "weight_kept_percent": 99, "on_the_dopant_percent": 1.1}, "free_electrons": {"with_the_dopant": {"fermi_level_above_the_conduction_edge_eV": 0.312, "fermi_level_above_the_valence_edge_eV": 1.715, "optical_mass_in_electron_masses": 0.393, "unscreened_plasma_energy_eV": 2.17}, "undoped_in_a_uniform_background": {"gap_change_eV": -0.019, "fermi_level_above_the_conduction_edge_eV": 0.318, "optical_mass_in_electron_masses": 0.385, "unscreened_plasma_energy_eV": 2.19}, "undoped_with_rigid_bands": {"fermi_level_above_the_conduction_edge_eV": 0.318, "optical_mass_in_electron_masses": 0.385, "unscreened_plasma_energy_eV": 2.19, "states_at_the_fermi_level_per_eV_cm3": 6.4e+21}}, "band_at_the_fermi_surface": {"slope_over_the_undoped_band's": 0.98, "at_each_pair_of_k_points": [0.97, 0.97, 0.98, 0.99], "with_only_the_seven_nearest_put_down_to_the_array": 0.98, "with_the_array's_own_slowing": 0.98, "weight_kept_percent": 97, "on_the_dopant_percent": 3.4, "mostly_in_its_shell": "s", "on_the_replaced_atom_when_undoped_percent": 1.2}, "scattering_potential_for_electrons_eV_ang3": 10.0}, "LAK, a meta-GGA made for gaps and bonding": {"k_mesh": "6×6×6, shifted off Γ", "spin": "It was run without spin.", "outcome": "Each dopant gives 1 free electron to the host's conduction band, or 1.3×10²¹ cm⁻³.", "undoped_gap_eV": 1.767, "gap_change_eV": -0.078, "conduction_edge": {"shift_eV": -0.125, "weight_kept_percent": 99, "on_the_dopant_percent": 3.4}, "valence_edge": {"shift_eV": -0.047, "weight_kept_percent": 99, "on_the_dopant_percent": 1.2}, "free_electrons": {"with_the_dopant": {"fermi_level_above_the_conduction_edge_eV": 0.29, "fermi_level_above_the_valence_edge_eV": 1.979, "optical_mass_in_electron_masses": 0.424, "unscreened_plasma_energy_eV": 2.09}, "undoped_in_a_uniform_background": {"gap_change_eV": -0.011, "fermi_level_above_the_conduction_edge_eV": 0.297, "optical_mass_in_electron_masses": 0.414, "unscreened_plasma_energy_eV": 2.11}, "undoped_with_rigid_bands": {"fermi_level_above_the_conduction_edge_eV": 0.296, "optical_mass_in_electron_masses": 0.415, "unscreened_plasma_energy_eV": 2.11, "states_at_the_fermi_level_per_eV_cm3": 6.9e+21}}, "band_at_the_fermi_surface": {"slope_over_the_undoped_band's": 0.98, "at_each_pair_of_k_points": [0.96, 0.97, 0.98, 0.99], "with_only_the_seven_nearest_put_down_to_the_array": 0.98, "with_the_array's_own_slowing": 0.97, "weight_kept_percent": 96, "on_the_dopant_percent": 3.8, "mostly_in_its_shell": "s", "on_the_replaced_atom_when_undoped_percent": 1.2}, "scattering_potential_for_electrons_eV_ang3": 8.0}, "agreement": "The methods agree on the number of free carriers. At the undoped lattice the gap narrows in HSE06, r²SCAN, TASK and LAK. Against the rigid bands', the optical mass changes by no more than 8% in HSE06, r²SCAN, TASK and LAK."}, "run_times": ["PBEsol relaxation of a doped cell in VASP, 6 runs (64 atoms): 138 to 309 s each on 8 vCPUs (AMD EPYC, Intel Xeon).", "r²SCAN relaxation of a doped cell in VASP (64 atoms): 200 s on 16 vCPUs (AMD EPYC).", "r²SCAN relaxation of a doped cell in VASP (64 atoms): 318 s on 32 vCPUs (AMD EPYC).", "r²SCAN bands of the doped cell in VASP (64 atoms): 294 s on 16 vCPUs (AMD EPYC).", "r²SCAN stress of the doped cell in VASP (64 atoms): 243 s on 8 vCPUs (AMD EPYC).", "r²SCAN stress of the undoped cell in VASP (64 atoms): 683 s on 8 vCPUs (AMD EPYC).", "r²SCAN bands of the undoped cell in VASP (64 atoms): 313 s on 16 vCPUs (Intel Xeon).", "r²SCAN bands of the undoped cell with carriers in a uniform background in VASP (64 atoms): 262 s on 16 vCPUs (Intel Xeon).", "TASK bands of the doped cell in VASP (64 atoms): 325 s on 16 vCPUs (Intel Xeon).", "TASK bands of the undoped cell in VASP (64 atoms): 339 s on 16 vCPUs (AMD EPYC).", "TASK bands of the undoped cell with carriers in a uniform background in VASP (64 atoms): 187 s on 16 vCPUs (AMD EPYC).", "LAK bands of the doped cell in VASP (64 atoms): 361 s on 16 vCPUs (AMD EPYC).", "LAK bands of the undoped cell in VASP (64 atoms): 266 s on 16 vCPUs (Intel Xeon).", "LAK bands of the undoped cell with carriers in a uniform background in VASP (64 atoms): 209 s on 16 vCPUs (AMD EPYC).", "HSE06 bands of the doped cell in VASP (64 atoms): 744 s on 32 vCPUs (AMD EPYC).", "HSE06 bands of the undoped cell in VASP (64 atoms): 605 s on 32 vCPUs (Intel Xeon).", "HSE06 bands of the undoped cell with carriers in a uniform background in VASP (64 atoms): 784 s on 32 vCPUs (AMD EPYC)."]}